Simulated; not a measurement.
{"formula": "SrFe2As2", "space_group": "I4/mmm", "property": "relaxed structure and ground state", "method": {"name": "LDA", "program": "dft", "in_general": "The crystal is relaxed with density functional theory in a plane-wave PAW code, using LDA, the local density approximation, with spin. DFT starts from a learned potential's guess (PET-MAD or PET-OMat) where that lies near the starting structure, and from the starting structure too where the guess goes far. A few collinear magnetic orders are tried wherever a moment survives, and the relaxation keeps the starting symmetry unless such an order lowers it. All this is at 0 K, for perfectly ordered crystals, without zero-point energy, spin–orbit coupling, a Hubbard U or long-range dispersion forces.", "caveats": ["Its PAW files were made for PBE, and in tests two programs' LDA formation energies typically differed by 0.01 eV per atom, and by 0.02 in oxides."]}, "structure": {"cell": {"a": 3.893, "c": 11.059}, "sites": [["Sr", "2a", 0, 0, 0], ["Fe", "4d", 0, 0.5, 0.25], ["As", "4e", 0, 0, 0.3544]], "relaxed_in": "LDA", "starting_structure": "a measured one from the Crystallography Open Database", "before_relaxation": {"space_group": "I4/mmm", "cell": {"a": 3.924, "c": 12.364}, "sites": [["Sr", "2a", 0, 0, 0], ["Fe", "4d", 0, 0.5, 0.25], ["As", "4e", 0, 0, 0.36]]}}, "values": {"volume_Å3_per_atom": 16.76, "density_g_per_cm3": 6.92, "formation_energy_eV_per_atom": -0.616, "band_gap_eV": 0.0, "magnetic_order": "none"}, "measured": ["Measured at 297 K: a = 3.924 Å and c = 12.364 Å (Journal of Physics: Condensed Matter 20, 452201_1, 2008; COD 9016374). The relaxed volume is 12.0% smaller. In the measured cell, the relaxed fractional coordinates put every atom within 0.07 Å of its measured place. One Sr atom's 8 nearest Fe in the measured crystal lie at a mean of 3.66 Å, and in the relaxed one the same atoms lie at a mean of 3.38 Å. Either the calculation or the measurement may be at fault, since published coordinates are often much less sure than the cell."], "notes_on_the_results": {"notes": ["Relaxed SrFe₂As₂: space group I4/mmm, 5 atoms in the primitive cell, 16.76 Å³ per atom, 6.92 g/cm³", "Neighbours: Sr has 8 As at 3.19 Å [SrAs₈ cube; 2 more As at 3.92 Å]. Fe has 4 As at 2.26 Å and 4 Fe at 2.75 Å [FeAs₄ tetrahedron, angles 105 to 119°]. As has 4 Fe at 2.26 Å and 4 Sr at 3.19 Å. The shortest Sr–Fe distance is 3.38 Å and Sr–Sr 3.89 Å.", "Formation energy: −0.616 eV per atom, from fcc Sr (space group Fm-3m), hcp Fe (space group P6_3/mmc; LDA puts this form 160 meV per atom lower than bcc Fe) and grey As (space group R-3m).", "Magnetism: no moments. No lower state came from starting with parallel or opposed spins.", "Band gap (LDA): none, so it is a metal. The density of states at the Fermi level, averaged over about 0.1 eV, is 0.47 per eV per atom."]}, "run_times": {"this_calculation": ["LDA single point, 27 runs: from 3 s (5 atoms, 392 k-points, light settings) to 19 s (10 atoms, 288 k-points, spin-polarised, light settings) on 4 vCPUs (AMD EPYC), summing to 3.0 min.", "LDA single point (20 atoms, 128 k-points, spin-polarised, light settings): 11 s on 16 vCPUs (Intel Xeon).", "LDA relaxation, 2 runs: 7 s (10 atoms, 256 k-points, 3 steps) and 10 s (5 atoms, 512 k-points, 6 steps) on 4 vCPUs (AMD EPYC).", "LDA relaxation, 4 runs (10 atoms, 196 k-points, spin-polarised): from 7 s to 22 s (both of those: 8 steps) on 16 vCPUs, summing to 48 s.", "LDA single point with band energies (5 atoms, 512 k-points, bands at 210 k-points): 7 s on 4 vCPUs (AMD EPYC).", "Together these used 29 vCPU-minutes."]}}